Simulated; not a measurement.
{"material": "amorphous SiO₂/largely crystalline HfO₂ with an oxide layer of 50% P and 50% Tc", "family": "dipole layers between amorphous silica and largely crystalline hafnia", "design": {"dopant": "P", "codopant": "Tc", "share": 50}, "added_cations_1e14_per_cm2": {"P": 3.63, "Tc": 3.63}, "method": "Learned potentials made this structure. NEP89 quenched the two films, and PET-MAD relaxed them, and then, with every mass set to 25 u, melted the middle of the stack at 5000 K, held it at 3200 K for 4.5 ps, cooled it to 1400 K in 9 ps and then to 100 K, and relaxed it. r²SCAN at 500 eV (PAW, Γ point, dipole correction) then relaxed it for up to 12 steps, towards 0.12 eV/Å. Atoms tagged 0 stayed where the potentials put them, and those tagged 2 moved as one body. The undoped stacks' and crystalline oxides' values were calculated beforehand in the DFT code, with the same PAW files. A threshold shift is the vacuum step of a blank, which is the same stack with a layer of HfO₂, less this stack's. In trials with P alone, no chain of bonds joined the silica to the hafnia in 3 of 16 cells. The shift of such a cell is that of two separate faces with the oxide between them, and not of a bonded gate stack. In trials with Tc alone, no chain of bonds joined the silica to the hafnia in 8 of 11 cells. The shift of such a cell is that of two separate faces with the oxide between them, and not of a bonded gate stack.", "check_against_measurements": "This method missed its check: for six elements, differences between mean shifts were 0.32 V off, where 0.25 was allowed and predicting no change gives 0.44. That supports a large change's direction, and not its size. The other quantities are unchecked. No measured shift was compared for P. No measured shift was compared for Tc.", "limits": "There is no silicon channel, gate metal or fixed charge, and the layer was put at the interface by hand. The potentials have no explicit long-range electrostatics. PET-MAD's energies favour large dipoles more than r²SCAN's do, so it probably exaggerates differences between layers. The slab's free faces can set its gap. The melt's height is fixed by an assumed volume for each oxide, which the added thickness mostly repeats.", "note": "This is one small glass. Its step scatters from glass to glass by 0.6 to 1.2 V, depending on the layer, so only the mean of many is a prediction. A state's shares are as the DFT code divides it among the atoms, and another division would give other shares.", "zero_of_the_shifts": "The blank only adds HfO₂ to HfO₂, which should shift nothing, yet its vacuum step lies 0.26 ± 0.05 V from that of the stack with no layer, for an unknown cause. So the zero of these shifts is unsure by about that much, and those from the blank were mostly more negative than the measured ones.", "r2SCAN": {"vacuum_step_hafnia_less_silica_eV": -1.289, "slab_gap_eV": 0.723, "highest_filled_state_shares": {"Si": 0.0, "O": 0.96, "Hf": 0.04, "Tc": 0.0, "P": 0.0}, "lowest_empty_state_shares": {"Si": 0.01, "O": 0.5, "Hf": 0.0, "Tc": 0.49, "P": 0.0}, "threshold_shift_V": -0.803, "largest_force_left_eV_per_angstrom": 1.357, "dopants": {"P": {"effective_coordination_number": 3.91, "oxygen_bond_angstrom": 1.538, "share_of_its_oxygens_on_Si": 0.06, "share_of_its_oxygens_on_Hf": 0.75}, "Tc": {"effective_coordination_number": 3.7, "oxygen_bond_angstrom": 1.711, "share_of_its_oxygens_on_Si": 0.13, "share_of_its_oxygens_on_Hf": 0.4}}, "Si_O_Si_bridges": 47, "oxygens_on_one_Si": 3, "O_O_bonds": 0}, "structure_from_the_learned_potentials": {"cell_angstrom": [10.5, 10.5, 31.0], "elements": "Si O Si Si Si O O O O Si O O Si O O O O O Si O O Si O O Si Si O Si O Si O O O O Si O O Si O Si O O O Si Si O Si Si Si O Si O O O Si O O O O O O O O Si O O O O O Si O O O Hf Hf Hf Hf Hf Hf O Hf O Hf O O O O O Hf Hf O O O O Hf O O O Hf O O O O O Hf O O O O Hf Hf Hf Hf O O O O O O O O Hf O Hf O O O Hf O O O O Hf O O O O Hf O Hf O O Hf O O O O Tc O O P O O O O O O O P O O P O O Tc O P O Tc O Tc O O O O O", "tags": "11110110001110111110001100100110001001000111100100111100011001000011011112122121111121212221122221111212121121221211221111211221112211222222122211111111111111111111111111111111", "positions_angstrom": [[9.496, 8.908, 11.651], [8.705, 10.284, 11.744], [5.384, 8.45, 10.785], [2.299, 7.293, 9.293], [8.864, 7.868, 6.176], [10.054, 2.118, 11.659], [1.582, 6.051, 10.055], [5.533, 2.681, 6.514], [7.373, 4.471, 5.874], [2.384, 2.802, 8.729], [3.117, 9.504, 12.693], [9.265, 3.997, 10.128], [4.871, 5.227, 11.496], [10.433, 10.126, 8.405], [4.56, 9.665, 10.021], [8.713, 1.23, 9.596], [9.226, 8.084, 10.278], [3.165, 1.554, 9.476], [8.01, 7.548, 9.272], [9.747, 3.645, 5.225], [7.304, 3.575, 8.318], [9.928, 2.061, 5.605], [4.712, 7.024, 11.142], [0.529, 9.21, 12.028], [4.35, 5.27, 8.634], [6.373, 3.944, 7.024], [2.361, 8.478, 10.386], [0.784, 9.171, 7.392], [3.167, 4.187, 8.514], [1.852, 5.642, 11.616], [0.717, 4.51, 11.902], [6.188, 0.344, 5.495], [8.029, 0.079, 7.34], [1.421, 7.861, 8.078], [0.086, 3.428, 10.857], [2.064, 2.247, 7.266], [4.922, 0.519, 7.848], [5.798, 2.136, 11.731], [10.311, 8.581, 6.256], [8.949, 4.845, 6.006], [3.718, 6.763, 8.713], [1.787, 7.016, 12.507], [8.904, 8.031, 12.977], [8.487, 4.567, 8.863], [4.541, 0.674, 9.406], [1.906, 10.106, 6.709], [2.13, 1.106, 6.133], [8.699, 1.316, 11.223], [5.07, 1.144, 6.348], [5.334, 5.141, 7.365], [4.637, 10.041, 13.044], [5.721, 9.13, 12.245], [5.597, 1.592, 10.212], [7.879, 5.957, 9.419], [7.746, 10.481, 5.735], [3.649, 1.097, 5.549], [9.071, 6.394, 5.501], [5.229, 4.928, 9.93], [5.394, 3.659, 12.014], [9.815, 1.931, 7.234], [0.899, 1.515, 5.134], [4.943, 1.103, 12.72], [9.45, 4.824, 7.564], [9.256, 0.728, 8.173], [8.181, 7.773, 7.661], [7.981, 8.925, 5.295], [3.292, 4.98, 11.843], [7.418, 1.994, 11.917], [8.751, 1.072, 5.018], [2.02, 8.553, 11.963], [6.701, 8.267, 9.854], [1.11, 3.054, 9.673], [6.839, 8.295, 20.908], [7.047, 9.152, 25.553], [9.83, 5.167, 18.538], [8.797, 6.568, 24.454], [5.294, 1.316, 24.452], [3.211, 4.428, 21.898], [5.294, 6.566, 24.456], [8.809, 3.803, 22.104], [7.035, 10.221, 21.916], [7.203, 3.495, 20.175], [10.483, 10.318, 21.84], [10.15, 3.745, 19.876], [1.793, 10.447, 25.923], [8.884, 1.117, 22.323], [0.05, 5.159, 23.975], [5.151, 5.654, 17.204], [0.046, 9.155, 25.554], [1.794, 6.566, 24.459], [0.042, 10.409, 23.97], [5.347, 3.989, 21.785], [1.818, 6.07, 22.399], [3.543, 10.404, 23.968], [0.046, 3.903, 25.556], [7.046, 2.429, 24.164], [1.793, 2.753, 25.98], [5.475, 6.631, 22.205], [7.206, 4.966, 21.66], [7.651, 4.72, 17.76], [1.463, 3.562, 22.05], [8.796, 8.004, 25.981], [0.451, 8.24, 14.882], [5.294, 10.445, 25.925], [3.809, 9.285, 18.809], [0.046, 7.685, 24.164], [4.497, 7.795, 20.149], [8.513, 1.93, 18.212], [8.793, 10.445, 25.929], [8.871, 7.728, 20.632], [8.796, 1.317, 24.454], [3.546, 9.152, 25.552], [3.489, 0.417, 21.674], [1.795, 8.006, 25.982], [5.463, 1.154, 22.324], [10.458, 8.894, 20.265], [7.047, 10.402, 23.968], [3.544, 7.679, 24.167], [8.824, 6.433, 22.306], [2.339, 9.886, 20.351], [5.746, 5.851, 12.889], [8.861, 2.344, 20.615], [0.045, 2.437, 24.161], [5.52, 2.266, 20.483], [8.342, 8.361, 16.037], [7.046, 7.679, 24.165], [8.792, 5.195, 25.926], [0.873, 10.2, 18.868], [9.223, 1.448, 15.548], [6.764, 4.798, 15.168], [5.295, 2.753, 25.978], [3.541, 5.152, 23.972], [0.132, 4.95, 21.846], [8.786, 9.149, 22.126], [7.043, 5.153, 23.97], [3.544, 2.43, 24.165], [5.293, 5.194, 25.928], [3.544, 3.901, 25.556], [8.797, 2.754, 25.982], [1.792, 1.318, 24.45], [5.196, 3.232, 18.552], [5.296, 8.004, 25.979], [7.045, 3.901, 25.554], [1.795, 5.196, 25.935], [9.92, 3.884, 16.786], [4.692, 0.308, 19.842], [1.682, 0.824, 22.417], [9.429, 7.632, 14.672], [8.486, 5.863, 19.962], [1.377, 5.31, 18.086], [4.503, 8.576, 15.61], [9.77, 6.997, 17.486], [4.87, 9.796, 14.671], [7.231, 0.983, 20.401], [8.077, 8.4, 18.663], [2.954, 5.353, 20.068], [5.69, 7.496, 15.18], [3.213, 7.948, 15.326], [1.926, 6.162, 19.242], [0.654, 1.49, 17.583], [5.043, 9.169, 22.166], [5.383, 7.904, 21.346], [4.047, 4.969, 14.84], [4.886, 8.95, 17.044], [5.494, 5.745, 14.629], [9.428, 5.974, 14.774], [9.036, 8.332, 17.506], [3.547, 2.37, 21.055], [6.029, 4.773, 18.351], [9.994, 9.514, 17.489], [9.688, 2.167, 16.99], [10.389, 0.985, 20.179], [2.372, 7.533, 18.801], [2.438, 10.109, 17.74], [0.535, 6.246, 20.094], [5.978, 5.715, 19.767]]}, "structure_after_r2SCAN": {"cell_angstrom": [10.5, 10.5, 31.0], "elements": "Si O Si Si Si O O O O Si O O Si O O O O O Si O O Si O O Si Si O Si O Si O O O O Si O O Si O Si O O O Si Si O Si Si Si O Si O O O Si O O O O O O O O Si O O O O O Si O O O Hf Hf Hf Hf Hf Hf O Hf O Hf O O O O O Hf Hf O O O O Hf O O O Hf O O O O O Hf O O O O Hf Hf Hf Hf O O O O O O O O Hf O Hf O O O Hf O O O O Hf O O O O Hf O Hf O O Hf O O O O Tc O O P O O O O O O O P O O P O O Tc O P O Tc O Tc O O O O O", "tags": "11110110001110111110001100100110001001000111100100111100011001000011011112122121111121212221122221111212121121221211221111211221112211222222122211111111111111111111111111111111", "positions_angstrom": [[9.534, 8.93, 11.634], [8.754, 10.304, 11.738], [5.388, 8.438, 10.722], [2.303, 7.3, 9.287], [8.864, 7.868, 6.176], [10.065, 2.125, 11.662], [1.565, 6.072, 10.048], [5.533, 2.681, 6.514], [7.373, 4.471, 5.874], [2.384, 2.802, 8.729], [3.196, 9.438, 12.738], [9.261, 3.981, 10.121], [4.854, 5.22, 11.496], [10.433, 10.126, 8.405], [4.55, 9.67, 10.002], [8.715, 1.239, 9.593], [9.224, 8.093, 10.282], [3.167, 1.56, 9.478], [8.021, 7.542, 9.262], [9.747, 3.645, 5.225], [7.304, 3.575, 8.318], [9.928, 2.061, 5.605], [4.705, 7.034, 11.124], [0.568, 9.188, 12.05], [4.35, 5.27, 8.634], [6.373, 3.944, 7.024], [2.375, 8.487, 10.382], [0.784, 9.171, 7.392], [3.167, 4.187, 8.514], [1.847, 5.635, 11.596], [0.696, 4.529, 11.893], [6.188, 0.344, 5.495], [8.029, 0.079, 7.34], [1.421, 7.861, 8.078], [0.084, 3.433, 10.852], [2.064, 2.247, 7.266], [4.922, 0.519, 7.848], [5.809, 2.133, 11.728], [10.311, 8.581, 6.256], [8.949, 4.845, 6.006], [3.718, 6.763, 8.713], [1.84, 7.004, 12.491], [8.895, 8.081, 12.976], [8.488, 4.566, 8.859], [4.539, 0.681, 9.4], [1.906, 10.106, 6.709], [2.13, 1.106, 6.133], [8.713, 1.333, 11.217], [5.07, 1.144, 6.348], [5.334, 5.141, 7.365], [4.734, 9.996, 12.999], [5.801, 9.13, 12.151], [5.599, 1.586, 10.213], [7.897, 5.956, 9.432], [7.746, 10.481, 5.735], [3.649, 1.097, 5.549], [9.071, 6.394, 5.501], [5.235, 4.942, 9.932], [5.397, 3.654, 12.008], [9.815, 1.931, 7.234], [0.899, 1.515, 5.134], [4.968, 1.077, 12.715], [9.45, 4.824, 7.564], [9.256, 0.728, 8.173], [8.181, 7.773, 7.661], [7.981, 8.925, 5.295], [3.275, 4.95, 11.799], [7.426, 1.994, 11.915], [8.751, 1.072, 5.018], [2.07, 8.54, 11.964], [6.69, 8.255, 9.782], [1.113, 3.058, 9.676], [7.461, 8.565, 20.673], [7.66, 9.438, 25.31], [10.271, 5.457, 18.306], [9.41, 6.854, 24.211], [5.908, 1.602, 24.209], [3.806, 4.738, 21.644], [5.908, 6.852, 24.212], [9.404, 4.081, 21.837], [7.646, 10.49, 21.68], [7.785, 3.778, 19.911], [11.097, 10.64, 21.598], [10.701, 4.073, 19.611], [2.407, 10.733, 25.68], [9.494, 1.41, 22.067], [0.663, 5.446, 23.732], [5.552, 5.801, 16.92], [0.66, 9.441, 25.311], [2.408, 6.852, 24.216], [0.656, 10.695, 23.727], [5.936, 4.279, 21.52], [2.421, 6.368, 22.133], [4.157, 10.69, 23.725], [0.66, 4.189, 25.313], [7.66, 2.716, 23.921], [2.407, 3.039, 25.736], [6.109, 6.899, 21.957], [7.803, 5.246, 21.401], [8.15, 4.964, 17.472], [2.087, 3.847, 21.822], [9.41, 8.29, 25.738], [0.5, 7.965, 14.667], [5.908, 10.731, 25.681], [4.416, 9.558, 18.612], [0.66, 7.971, 23.921], [5.097, 8.059, 19.938], [9.097, 2.209, 17.99], [9.407, 10.732, 25.685], [9.547, 8.007, 20.437], [9.41, 1.603, 24.21], [4.16, 9.439, 25.309], [4.098, 0.702, 21.447], [2.409, 8.292, 25.739], [6.079, 1.43, 22.077], [11.109, 9.221, 20.057], [7.661, 10.689, 23.725], [4.158, 7.965, 23.923], [9.464, 6.695, 22.058], [2.974, 10.184, 20.094], [5.628, 5.868, 12.918], [9.451, 2.612, 20.345], [0.659, 2.723, 23.918], [6.126, 2.525, 20.246], [8.732, 8.832, 15.904], [7.66, 7.965, 23.922], [9.406, 5.481, 25.682], [1.495, 10.472, 18.604], [9.72, 1.78, 15.305], [6.854, 4.759, 14.977], [5.909, 3.039, 25.735], [4.155, 5.438, 23.729], [0.737, 5.223, 21.635], [9.407, 9.433, 21.889], [7.657, 5.439, 23.727], [4.158, 2.716, 23.922], [5.907, 5.48, 25.685], [4.158, 4.187, 25.312], [9.411, 3.04, 25.738], [2.406, 1.604, 24.207], [5.761, 3.412, 18.297], [5.909, 8.29, 25.736], [7.659, 4.187, 25.31], [2.409, 5.482, 25.692], [10.484, 4.175, 16.575], [5.342, 0.548, 19.611], [2.294, 1.116, 22.166], [9.406, 7.619, 14.637], [8.934, 6.183, 19.707], [1.792, 5.732, 17.835], [5.373, 8.409, 15.464], [10.054, 7.229, 17.008], [5.14, 9.693, 14.586], [7.846, 1.25, 20.16], [8.756, 8.76, 18.518], [3.378, 5.645, 19.795], [6.614, 7.546, 15.002], [4.28, 7.349, 15.148], [2.374, 6.515, 19.015], [1.211, 1.72, 17.274], [5.67, 9.43, 21.947], [6.012, 8.18, 21.11], [4.18, 4.769, 14.874], [5.459, 8.873, 16.901], [5.515, 5.724, 14.68], [9.196, 5.977, 14.689], [9.568, 8.65, 17.264], [4.16, 2.633, 20.802], [6.522, 4.975, 18.056], [10.658, 9.683, 17.225], [10.246, 2.456, 16.741], [11.006, 1.288, 19.907], [2.858, 7.886, 18.627], [3.084, 10.375, 17.488], [0.965, 6.609, 19.872], [6.416, 5.915, 19.449]]}, "run_times": ["melt and quench of 2 cells with the learned potential PET-MAD, 64 runs (176 atoms): 3,109 to 8,227 s each on 4 vCPUs (AMD EPYC, Intel Xeon).", "r²SCAN relaxation, 126 runs (176 atoms): 161 to 2,006 s each on 16 vCPUs (AMD EPYC, Intel Xeon).", "HSE06 single point, 3 runs (176 atoms): 823 to 1,023 s each on 16 vCPUs (AMD EPYC)."]}